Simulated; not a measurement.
{"formula": "V3Fe", "space_group": "Pm-3n", "property": "magnetic moments under pressure", "method": {"name": "r²SCAN, from cells of slightly less and more volume with the shape and atoms relaxed, at 0 K", "program": "dft", "known_error": "In our tests of r²SCAN on three strongly magnetic metals, the net moment's fall with pressure was within 12% of the measured one in two of them, but three times too small in YFe₂, and in 29 crystals whose d ln m/d ln V was 1 or more, another meta-GGA found no magnetic order in half, and typically differed by a factor of two in the rest."}, "notes": ["The remaining notes are on the crystal's structure and ground state.", "A real form can lie above another if it is made at high pressure or temperature. DFT can also misrank two forms, as r²SCAN puts rutile above anatase, and hcp Co above bcc.", "r²SCAN puts the magnetic metals Cr, Fe and Co too low in energy beside many of their compounds, so one that has been made can seem unstable, most of all where that element is among its competing phases.", "r²SCAN can give a metal moments that are too large, or that the real one lacks, and can choose the wrong order."], "values": {"log_moment_slope_with_log_volume": 5.67, "hydrostatic_bulk_modulus_GPa": 182}, "structure": {"cell": {"a": 4.64}, "sites": [["V", "6c", 0.25, 0, 0.5], ["Fe", "2a", 0, 0, 0]], "relaxed_in": "r²SCAN", "starting_structure": "a calculated one from the Materials Project"}, "ground_state": {"method": "r²SCAN", "program": "dft", "energy_above_hull_meV_per_atom": 13, "magnetic_order": "antiferromagnetic"}, "notes_on_the_results": {"notes": ["With 2% less and more volume (steps of 0.02 in ln V), and the shape and atoms relaxed, in the same magnetic order, the pressure changes by +3.77 and −3.50 GPa, which is a bulk modulus of 182 GPa.", "The integral of the spin density's size, which is 0.53 μB per atom, changes by −12.26% when squeezed and by +10.43% when stretched, so d ln m/d ln V is 5.67.", "The remaining notes are on the crystal's structure and ground state.", "The crystal lies 13 meV per atom above another structure of this formula, one built by analogy with a form of Mn₃Fe, in space group P4/mmm."]}, "run_times": {"this_property": ["r²SCAN relaxation in a fixed cell, 3 runs (16 atoms, 432 k-points, spin-polarised, 1 step): 20 to 26 s each on 16 vCPUs (AMD EPYC), summing to 70 s."]}}